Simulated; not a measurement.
{"formula": "Cu2InAlTe4", "space_group": "I-4", "property": "point defect", "of": {"defect": "Al on In's site"}, "method": {"name": "DD-RSH-CAM supercell at one k-point, with the atoms held where r²SCAN+rVV10 left them after a search in PBEsol, and corrected for its size", "program": "VASP 6.6.1, with our DFT code for the band gap and the permittivities, and pydefect 0.10.1 for the correction", "known_error": "This sort of defect wasn't checked systematically, but donors' levels deeper than 0.1 eV were 0.4 eV from measured ones on average, and anion vacancies' 0.2 eV."}, "notes": ["Charges from +2 to −2 were calculated, in a supercell of 48 atoms whose images lie 11.4 Å apart. There, at one mean-value k-point, away from Γ, VASP relaxed 14 defect structures with PBEsol, and then, with r²SCAN+rVV10, the best at each charge that the defect held. A relaxation stops, often at its first step in the second functional, once it is predicted to gain under 4 meV more in the first or 8 meV in the second, and that gain is counted. One that runs out of steps may have up to 50 meV left. The size correction (after Kumagai and Oba) uses a static permittivity of 11.6 to 11.9 by axis.", "An electron that might trap itself beside it wasn't sought. Only the nearest neighbours are listed, so longer bonds may be left out.", "The remaining notes are on the crystal's structure and ground state.", "r²SCAN+rVV10 puts Cu's and Ag's filled d levels too high, so such a compound's gap is typically 0.6 to 1.1 eV too narrow, and can close.", "With spin–orbit coupling a gap in r²SCAN+rVV10 is usually too narrow, so it needn't be nearer the real one than the gap without."], "values": {"host_band_gap_eV": 1.91, "stable_charges": [0], "transition_levels": []}, "structure": {"cell": {"a": 6.106, "c": 12.182}, "sites": [["Cu", "2a", 0, 0, 0], ["Cu", "2c", 0, 0.5, 0.25], ["In", "2b", 0, 0, 0.5], ["Al", "2d", 0, 0.5, 0.75], ["Te", "8g", 0.2286, 0.2372, 0.1303]], "relaxed_in": "r²SCAN+rVV10", "starting_structure": "a calculated one, made by putting other elements into a structure from the Materials Project or the Crystallography Open Database and relaxing it with the learned potential PET-OMat"}, "ground_state": {"method": "r²SCAN+rVV10", "program": "our DFT code", "energy_above_hull_meV_per_atom": 2, "magnetic_order": "none"}, "notes_on_the_results": {"notes": ["VASP then ran DD-RSH-CAM on two of the defect's structures and on the perfect cell, with the atoms held. Those are the states that were stable in r²SCAN or might become so, and the hybrid hasn't tested any other charge. The valence-band top is the perfect cell's highest level, moved by r²SCAN's step from its k-point to the true top, and the gap of 1.9 eV is DD-RSH-CAM's by our DFT code. These values leave out spin–orbit coupling, which narrows the ground state's gap by 0.18 eV. DD-RSH-CAM's share of exact exchange falls from 100% at short range to 10% at long range, which is the inverse of the crystal's electronic permittivity, and is half way between at 0.4 Å. In our tests DD-RSH-CAM gives Cu₂O its measured gap, but makes those of CuCl, CuBr and CuI 0.5 to 0.8 eV too wide.", "The defect is neutral at every Fermi level, with no level found in the gap. No positive state was found to be stable in the gap. No negative state was found to be stable in the gap (though the crossing (0/−2) lies only 0.20 eV inside the conduction band).", "Counting from the valence-band top, the study from r²SCAN+rVV10's energies, in HSE06's gap of 1.5 eV, has no level in the gap.", "At a charge of 0, it has 4 Te at 2.65 Å, where In had 4 Te at 2.80 Å."]}, "run_times": {"this_property": ["Our DFT code, r²SCAN DFPT permittivity and Born charges with their ground state (8 atoms, 5×5×5 k-mesh, 7×7×7 k-mesh for the density and further k-points of its own for the field's response): 54 s on 16 vCPUs (AMD EPYC).", "Our DFT code, RPA@r²SCAN dielectric matrix at one q-point with its ground state (8 atoms, 4 k-points, 947 empty bands, 150 eV screening cutoff): 22 s on 16 vCPUs (AMD EPYC).", "Our DFT code, DD-RSH-CAM single point (8 atoms, 75 k-points): 74 s on 16 vCPUs (AMD EPYC).", "Our DFT code, DD-RSH-CAM's screened stand-in single point with band energies (8 atoms, 75 k-points, bands at 2 k-points): 1.7 min on 16 vCPUs (AMD EPYC).", "Our DFT code, r²SCAN single point, 2 runs (8 atoms): 8 s (4×4×4 k-mesh) and 15 s (200 k-points) on 4 vCPUs (AMD EPYC).", "Our DFT code, r²SCAN single point with band energies, 3 runs (8 atoms): from 12 s (4×4×4 k-mesh, bands at 23 k-points) to 22 s (4×4×4 k-mesh, bands at 62 k-points) on 4 vCPUs (AMD EPYC), summing to 46 s.", "Our DFT code, HSE06 single point with band energies (8 atoms, 75 k-points, bands at 2 k-points): 67 s on 16 vCPUs (AMD EPYC).", "Our DFT code, r²SCAN DFPT Γ-point phonons, permittivity and Born charges with their ground state (8 atoms, 5×5×5 k-mesh, 7×7×7 k-mesh for the density and further k-points of its own for the field's response): 89 s on 16 vCPUs (AMD EPYC).", "pydefect, finite-size charge corrections, 15 runs: 2 to 3 s each on 4 vCPUs, summing to 34 s.", "Its runs, timed or not, include those on the perfect crystal, and the semilocal search for the defect's structures."]}}